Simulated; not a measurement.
{"formula": "WS2", "space_group": "R3m", "property": "phonon spectrum", "method": {"name": "harmonic phonons by finite displacements in r²SCAN+rVV10", "program": "The DFT code for the forces and phonopy 4.13 for the interpolation, with our own scripts for the force constants and sums", "known_error": "In our tests of r²SCAN on insulators without moments, the highest optical frequency at Γ, without any longitudinal shift, was typically 1.3% from the measured one (91 crystals) and the entropy at 298 K 1.2% (62), with nine in ten within about 6 and 4%, but one soft polar mode was 30% too low."}, "notes": ["The force constants are from frozen waves at 8 distinct wavevectors, on a superlattice that is at least 12 Å across.", "The LO–TO splitting is from Born charges and ε∞ found by perturbation theory with r²SCAN.", "The sums over the modes are given whether or not the crystal survives to each temperature, and leave out anharmonicity and thermal expansion.", "An instability between the calculated wavevectors could be missed, as could a weak one to a uniform strain.", "The Debye temperature is that of a Debye spectrum with the same mean frequency, and can lie far from the usual one, which rests on the sound waves.", "The dispersion's lines are in the reciprocal axes of the conventional cell, and run from Γ up to the wave that doubles the primitive cell. A point with * is interpolated, which is least sure for the lowest branches, and can make a real mode imaginary. At ζ = 0 the longitudinal modes have their shift for that direction.", "Wavevectors q are in the reciprocal axes of the conventional cell.", "The values leave out spin–orbit coupling.", "The remaining notes are on the crystal's structure and ground state.", "The gap in r²SCAN+rVV10 is typically 20 to 30% too narrow, by our tests.", "With spin–orbit coupling a gap in r²SCAN+rVV10 is usually too narrow, so it needn't be nearer the real one than the gap without."], "caution": "Some of these results are doubtful; see the notes after them.", "structure": {"cell": {"a": 3.172, "c": 18.713}, "sites": [["W", "3a", 0, 0, 0], ["S", "3a", 0, 0, 0.2499], ["S", "3a", 0, 0, 0.4168]], "relaxed_in": "r²SCAN+rVV10", "starting_structure": "a measured one from the Crystallography Open Database"}, "values": {"has_imaginary_modes": false, "highest_frequency_cm-1": 443, "optical_frequencies_at_gamma_cm-1": [299, 299, 356, 356, 427, 438], "frequencies_at_zone_boundary_cm-1": {"q = (0, 0, 3/2)": [24, 24, 42, 296, 296, 357, 357, 421, 443], "q = (1/2, 0, 1/2)": [132, 144, 178, 327, 342, 346, 375, 378, 412], "q = (0, 1/2, 1)": [134, 149, 176, 324, 345, 350, 375, 378, 408]}, "dispersion_cm-1": {"(ζ, 0, 0)": {"ζ = 0": [0, 0, 0, 299, 299, 356, 356, 427, 438], "ζ = 3/8*": [124, 129, 173, 323, 345, 353, 369, 373, 414], "ζ = 3/4": [79, 98, 144, 313, 340, 350, 361, 398, 415], "ζ = 9/8*": [42, 58, 85, 301, 312, 356, 357, 419, 430], "ζ = 3/2": [134, 149, 176, 324, 345, 350, 375, 378, 408]}, "(ζ, ζ, 0)": {"ζ = 0": [0, 0, 0, 299, 299, 356, 356, 427, 438], "ζ = 1/6*": [98, 119, 151, 321, 345, 351, 358, 385, 416], "ζ = 1/4": [141, 150, 171, 339, 348, 354, 364, 368, 405], "ζ = 1/3*": [147, 153, 186, 338, 357, 358, 363, 365, 398], "ζ = 1/2": [134, 149, 176, 324, 345, 350, 375, 378, 408]}, "(0, 0, ζ)": {"ζ = 0": [0, 0, 0, 299, 299, 356, 356, 427, 438], "ζ = 3/8*": [9, 9, 16, 298, 298, 356, 356, 426, 439], "ζ = 3/4*": [17, 17, 29, 297, 297, 356, 356, 424, 441], "ζ = 9/8*": [22, 22, 38, 296, 296, 357, 357, 422, 443], "ζ = 3/2": [24, 24, 42, 296, 296, 357, 357, 421, 443]}}, "density_of_states": {"bin_width_cm-1": 25, "percent_of_modes": [0, 2, 2, 3, 5, 13, 6, 3, 0, 0, 0, 0, 7, 15, 28, 4, 12, 1]}, "mean_frequency_cm-1": 285, "mean_frequency_by_element_cm-1": {"W": 176, "S": 339}, "debye_temperature_of_the_mean_frequency_K": 546, "widest_gap_cm-1": 110, "branch_groups": [{"branches": 3, "range_cm-1": [0, 186], "kinetic_energy_percent": {"W": 81, "S": 19}}, {"branches": 6, "range_cm-1": [296, 443], "kinetic_energy_percent": {"S": 90}}], "zero_point_energy_meV_per_atom": 53.0, "vibrational_free_energy_meV_per_atom": {"50 K": 53, "100 K": 51, "200 K": 41, "298 K": 22, "600 K": -75, "1000 K": -261}, "vibrational_entropy_J_per_K_mol_atoms": {"50 K": 1.6, "100 K": 5.5, "200 K": 14.6, "298 K": 22.3, "600 K": 38.2, "1000 K": 50.6}, "isochoric_heat_capacity_J_per_K_mol_atoms": {"50 K": 3.2, "100 K": 8.8, "200 K": 17.4, "298 K": 21.0, "600 K": 23.9, "1000 K": 24.5}, "isochoric_specific_heat_at_298_K_J_per_g_K": 0.254, "mean_on_site_force_constant_N_per_m": {"W": 447, "S": 229}, "rms_displacement_along_one_axis_at_298_K_Å": {"W": 0.063, "S": 0.073}, "rms_displacement_along_one_axis_at_0_K_Å": {"W": 0.027, "S": 0.043}, "rms_displacement_by_axis_at_298_K_Å": {"W": {"c": 0.076, "perpendicular to c": 0.055}, "S": {"c": 0.08, "perpendicular to c": 0.069}}}, "measured": ["Measured on WS2 (2M (monoclinic, 1T' layers), C2/m): Debye temperature 206.7 K (powder, calorimetric, heat capacity).", "Measured on WS2 (2M (monoclinic, 1T' layers), C2/m): Debye temperature 213.4 K (powder, calorimetric, heat capacity).", "Measured on WS2 (C7, P63/mmc): heat capacity 63.5 J/(mol K) (298.15 K).", "Measured on WS2 (P63/mmc): heat capacity 63.5 J/(mol K) (298 K).", "Measured on WS2 (P63/mmc): highest zone-centre phonon 438.3 cm⁻¹ (powder, 300 K, infrared reflectance).", "Measured on WS2 (P63/mmc): highest zone-centre phonon 438 cm⁻¹ (at 300 K, by infrared reflectance, on a pressed pellet).", "Measured on WS2 (tungstenite, P63/mmc): standard entropy 67.8 J/(mol K), or 22.6 J/(K·mol of atoms) (298.15 K).", "Measured on WS2 (C7, P63/mmc): standard entropy 64.9 J/(mol K) (298.15 K).", "Measured on WS2 (P63/mmc): standard entropy 67.8 J/(mol K), or 22.6 J/(K·mol of atoms) (298.15 K, evaluated compilation)."], "ground_state": {"method": "r²SCAN+rVV10", "program": "dft", "energy_above_hull_meV_per_atom": 0, "magnetic_order": "none"}, "notes_on_the_results": {"notes": ["The optical frequencies at Γ are without the shift of the longitudinal modes, which takes none above the highest.", "The zone's boundary is listed only where a wave doubles the cell. The softest mode there has 75% of its kinetic energy on W and 25% on S, and moves the atoms mostly perpendicular to c.", "The displacements are rough, since they rest on long waves that slide layers, chains or molecules past one another."]}, "run_times": {"this_property": ["r²SCAN+rVV10 single point, 22 runs: from 22 s (3 atoms, 512 k-points) to 95 s (6 atoms, 256 k-points) on 4 vCPUs, summing to 22 min.", "r²SCAN+rVV10 single point, 22 runs (12 atoms, 128 k-points): 25 to 62 s each on 16 vCPUs, summing to 15 min.", "r²SCAN DFPT permittivity and Born charges with their ground state (3 atoms, 338 k-points, 2,704-point k-mesh for the field's response in a reduced basis): 98 s on 16 vCPUs (AMD EPYC).", "phonopy, phonon spectrum and thermal properties from given force constants (3 atoms): 2 s on 4 vCPUs (AMD EPYC).", "phonopy, phonon density of states from given force constants (3 atoms): 2 s on 4 vCPUs (AMD EPYC).", "phonopy, phonon dispersion from given force constants (3 atoms): 1 s on 4 vCPUs (AMD EPYC).", "Together these used 5.9 vCPU-hours."]}}